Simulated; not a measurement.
{"formula": "V3Cr2Pd", "space_group": "P4/mmm", "property": "magnetocrystalline anisotropy and orbital moments", "method": {"name": "r²SCAN with spin–orbit coupling, in the projected form, by second variation, summed by tetrahedra", "program": "dft", "known_error": "On 20 ferromagnetic metals in our tests, given their measured structures and orders, it had the measured easy direction for 16 and the anisotropy constant within a factor of two for 10, but another order can reverse its sign. r²SCAN has no unique form for spins that can tilt. On 60 random magnets with small cells, in the DFT code but with smearing, older PAW data and coarser k-meshes, the spin–orbit part in its multicollinear form, which we trust less, differed from the projected form's by a median of 21%, and had the other sign for 6. In the projected form, second variation came within 10% of self-consistent runs for 56 of the 58 of those that had both."}, "notes": ["In the calculated order, spins are opposed in all of the Cr–V2 pairs at 2.52 Å and in all of the Cr–V1 pairs at 2.57 Å. An element's sites are numbered as they come in the structure. The real crystal's pattern can be another.", "The anisotropy is for 0 K, and includes the dipolar energy. We haven't tested the orbital moments against measurements.", "The remaining notes are on the crystal's structure and ground state.", "r²SCAN puts the magnetic metals Cr, Fe and Co too low in energy beside many of their compounds, so one that has been made can seem unstable, most of all where that element is among its competing phases.", "r²SCAN can give a metal moments that are too large, or that the real one lacks, and can choose the wrong order."], "structure": {"cell": {"a": 2.977, "c": 9.059}, "sites": [["V", "1a", 0, 0, 0], ["V", "2g", 0, 0, 0.3153], ["Cr", "2h", 0.5, 0.5, 0.1629], ["Pd", "1d", 0.5, 0.5, 0.5]], "relaxed_in": "r²SCAN", "starting_structure": "a calculated one from the Alexandria database"}, "values": {"anisotropy_constant_MJ_per_m3": -0.54, "anisotropy_energy_meV_per_magnetic_atom": -0.055, "easy_plane_at_right_angles_to": "c", "direction_is_clear_of_the_k_point_error": true, "spin_magnetisation_T": 0.16, "orbital_moments_μB": {"spins along c": {"V1": -0.017, "V2": -0.013, "Cr": -0.005, "Pd": -0.002}, "spins along a": {"V1": -0.018, "V2": -0.011, "Cr": -0.005, "Pd": -0.002}}}, "ground_state": {"method": "r²SCAN", "program": "dft", "energy_above_hull_meV_per_atom": 54, "magnetic_order": "ferrimagnetic"}, "notes_on_the_results": {"notes": ["Spin–orbit coupling is added to the collinear state by second variation. In r²SCAN the spin moments within atomic spheres are V1 1.23, V2 1.38, Cr −1.69, Pd 0.11 μB. The magnetic atoms are taken to be those of V1, V2 and Cr.", "The spins lie in the plane at right angles to c. Along c they cost 0.055 meV per magnetic atom more, so K = −0.54 MJ/m³, to within about 0.01 from the k-points and how they are summed.", "In meV per magnetic atom, the energy along a less that along c is made of −0.050 from spin–orbit coupling in second variation with smearing, +0.000 from removing the smearing and −0.004 from the dipolar fields between the atoms (without a sample's shape). Half the change in each element's spin–orbit energy is V +0.007, Cr +0.003, Pd −0.058. That splits what two elements cause together equally between them, and would add up to the first part if second order were exact.", "Orbital moments are means over a site's atoms, projected on orthogonalised (Löwdin) atomic orbitals, in second variation, and positive where parallel to the atom's spin.", "The anisotropy field 2|K|/M would be 8.5 T, but no field, magnetic hardness or energy product is given as a value where μ₀M is under 0.2 T.", "The dipolar part is summed over the spin density of the run without spin–orbit coupling. It leaves out each atom's field on itself, taking an atom to be all the points that lie nearest to it.", "In its projected form, r²SCAN sees the spin density only along the direction that is being tested, so a tilt of the spins away from that direction has no exchange field.", "The finest k-mesh has 3,888 points. The directions' energies are summed on it by tetrahedra, which have no smearing but converge more slowly with the k-mesh. The density, the spin and orbital moments and the elements' shares have a Gaussian smearing of 0.1 eV. The PAW data and the cutoff, of 528 eV, are the defaults of the DFT code."]}, "run_times": {"this_property": ["r²SCAN single point (6 atoms, 486 k-points, spin-polarised): 39 s on 4 vCPUs (Intel Xeon).", "NumPy and SciPy, dipolar sum over the spin density: 5 s on 4 vCPUs (Intel Xeon).", "r²SCAN single point with force-theorem magnetic anisotropy, continued from the converged state (6 atoms, 486 k-points, 3,888-point k-mesh for the non-self-consistent bands, spin-polarised): 5.0 min on 4 vCPUs (Intel Xeon).", "Together these used 23 vCPU-minutes."]}}